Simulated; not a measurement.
{"formula": "Mg3CdTe4", "space_group": "P-43m", "property": "a dopant's or impurity's charge states, levels and formation energy", "of": {"defect": "Ir on Cd's site"}, "series": ["Guests on Cd's site in Mg3CdTe4 (P-43m)", "Ir on Cd's site in different crystals"], "results": {"r²SCAN+rVV10": {"method": {"name": "r²SCAN+rVV10 supercell at one k-point, searched from several starting structures in PBEsol, corrected for its size, and set against HSE06's band edges, with the energies of the states that are stable or nearly so from a larger supercell of 96 atoms", "program": "VASP 6.6.1 for the supercells and the alignment of the band edges, and our DFT code for the host's permittivities, gap in HSE06 and competing phases, with our own scripts for the search, the relaxations and the size correction", "known_error": "As it's run here, against 33 measured levels of 4d and 5d metals on a site (21 in Si or Ge), this method was 0.18 eV off on average, or 14% of the gap (35% at worst), and mostly too high, where guessing mid-gap is 26% off. Any that it didn't find in the gap (5) count as at its edge. That passed our mark. The tests of the method as it's run here weren't blind: the calculation, and our rules for which values count, were refined after results on those cases had been seen, though nothing was fitted to them. Formation energies were checked only for 8 interstitial 3d metals in Si, and were 0.43 eV (16%) from measured ones on average, and mostly too low.", "formation_energies": "They are VASP's, all raised by 0.07 eV, which is our DFT code's difference from it on single points at a charge of 0, each with its own elements. That is because VASP's PAW files here are lighter."}, "values": {"host_band_gap_in_HSE06_eV": 2.75, "stable_charges": [2, 1, 0, -1], "transition_levels": [{"charges": "+2/+1", "above_valence_band_eV": 0.28, "below_conduction_band_eV": 2.47}, {"charges": "+1/0", "above_valence_band_eV": 0.8, "below_conduction_band_eV": 1.95}, {"charges": "0/-1", "above_valence_band_eV": 2.12, "below_conduction_band_eV": 0.63}], "formation_energy_with_fermi_level_at_valence_band_top_eV": {"+3": 2.16, "+2": 1.82, "+1": 2.1, "0": 2.91, "-1": 5.03, "-2": 7.84, "-3": 10.93}, "formation_energy_with_fermi_level_in_mid_gap_eV": 2.91, "growth_for_these_energies": {"favours_the_defect": "most", "chemical_potentials_from_elements_at_0_K_eV": {"Ir": 0.0, "Cd": -0.52}, "in_equilibrium_with": ["elemental Ir", "solid IrTe₂ from the Materials Project", "solid CdTe from the Materials Project"]}, "unpaired_electrons": {"+2": 1, "+1": 2, "0": 3, "-1": 2}}, "bader_charges": {"method": "Bader's partition of r²SCAN+rVV10's density in our DFT code, on VASP's structures and spins, in units of e. They are usually much smaller than formal charges.", "by_the_cell's_charge": {"+2": {"guest": -0.18, "atom_that_it_replaces": 0.62, "nearest_neighbours": [{"element": "Te", "count": 4, "mean_charge": -0.82, "in_the_perfect_crystal": -1.36}]}, "+1": {"guest": -0.15, "atom_that_it_replaces": 0.62, "nearest_neighbours": [{"element": "Te", "count": 4, "mean_charge": -0.99, "in_the_perfect_crystal": -1.36}]}, "0": {"guest": -0.1, "atom_that_it_replaces": 0.62, "nearest_neighbours": [{"element": "Te", "count": 4, "mean_charge": -1.17, "in_the_perfect_crystal": -1.36}]}, "−1": {"guest": -0.29, "atom_that_it_replaces": 0.62, "nearest_neighbours": [{"element": "Te", "count": 4, "mean_charge": -1.28, "in_the_perfect_crystal": -1.36}]}}}, "second_code": {"method": "Our DFT code repeated the stable states in r²SCAN+rVV10 as single points on VASP's structures and spins, with its own PAW files and its own energies of the elements. It then searched each for a lower electronic state, with the spin free and the atoms held. The structures, the band edges, any change in a larger supercell and any hydrogen-like estimate are taken from the first calculation, so those aren't checked.", "levels_above_valence_band": {"(+2/+1)": {"VASP_eV": 0.28, "dft_eV": 0.28, "difference_as_percent_of_the_gap": 0.1}, "(+1/0)": {"VASP_eV": 0.8, "dft_eV": 0.81, "difference_as_percent_of_the_gap": 0.1}, "(0/−1)": {"VASP_eV": 2.12, "dft_eV": 2.13, "difference_as_percent_of_the_gap": 0.3}}, "formation_energy_from_the_elements_in_mid_gap": {"VASP_eV": 3.35, "dft_eV": 3.43, "difference_as_percent": 2.2}, "search_by_charge": {"+2": "It found no state more than 0.05 eV lower.", "+1": "It found no state more than 0.05 eV lower.", "0": "It found no state more than 0.05 eV lower.", "−1": "It found no state more than 0.05 eV lower."}}}, "HSE06": {"method": {"name": "HSE06 supercell at one k-point, with the atoms relaxed from where r²SCAN+rVV10 left them after a search in PBEsol, and corrected for its size, with r²SCAN+rVV10's changes of energy in a larger supercell of 96 atoms", "program": "Our DFT code, after the semilocal runs in VASP 6.6.1, with our own scripts for the search, the relaxations and the size correction", "known_error": "As it's run here, against 33 measured levels of 4d and 5d metals on a site (21 in Si or Ge), this method was 0.12 eV off on average, or 10% of the gap (32% at worst), and mostly too high, where guessing mid-gap is 26% off. Any that it didn't find in the gap (6) count as at its edge. That passed our mark. The tests of the method as it's run here weren't blind: the calculation, and our rules for which values count, were refined after results on those cases had been seen, though nothing was fitted to them."}, "values": {"host_band_gap_eV": 2.75, "stable_charges": [2, 1, 0, -1], "transition_levels": [{"charges": "+2/+1", "above_valence_band_eV": 0.13, "below_conduction_band_eV": 2.62}, {"charges": "+1/0", "above_valence_band_eV": 0.65, "below_conduction_band_eV": 2.1}, {"charges": "0/-1", "above_valence_band_eV": 2.05, "below_conduction_band_eV": 0.7}], "capture_of_a_carrier": {"charge_before": -1, "captures": "hole", "zero_phonon_line_eV": 2.05, "relaxation_energy_eV": 0.35, "mean_phonon_energy_meV": 18, "huang_rhys_factor": 19.4, "classical_barrier_to_nonradiative_capture_eV": 2.05, "emission_peak_if_radiative_eV": 1.7, "emission_width_at_300_K_eV": 0.32}}}, "DD-RSH-CAM": {"method": {"name": "DD-RSH-CAM supercell at one k-point, with the atoms relaxed from where r²SCAN+rVV10 left them after a search in PBEsol, and corrected for its size, with r²SCAN+rVV10's changes of energy in a larger supercell of 96 atoms", "program": "Our DFT code, after the semilocal runs in VASP 6.6.1, with our own scripts for the search, the relaxations and the size correction", "known_error": "As it's run here, against 31 measured levels of 4d and 5d metals on a site (21 in Si or Ge), this method was 0.17 eV off on average, or 13% of the gap (32% at worst), and mostly too high, where guessing mid-gap is 25% off. Any that it didn't find in the gap (6) count as at its edge. That passed our mark. It gave no value for 2 more. The tests of the method as it's run here weren't blind: the calculation, and our rules for which values count, were refined after results on those cases had been seen, though nothing was fitted to them."}, "values": {"host_band_gap_eV": 3.35, "stable_charges": [2, 1, 0, -1], "transition_levels": [{"charges": "+2/+1", "above_valence_band_eV": 0.25, "below_conduction_band_eV": 3.11}, {"charges": "+1/0", "above_valence_band_eV": 0.69, "below_conduction_band_eV": 2.67}, {"charges": "0/-1", "above_valence_band_eV": 2.38, "below_conduction_band_eV": 0.97}], "capture_of_a_carrier": {"charge_before": -1, "captures": "hole", "zero_phonon_line_eV": 2.38, "relaxation_energy_eV": 0.35, "mean_phonon_energy_meV": 20, "huang_rhys_factor": 17.6, "classical_barrier_to_nonradiative_capture_eV": 2.92, "emission_peak_if_radiative_eV": 2.03, "emission_width_at_300_K_eV": 0.33}}}}, "formation_energy_from_the_elements_in_mid_gap": {"about": "The guest comes from its element at 0 K, and any atom that it replaces returns to its own, so no compound limits their chemical potentials. The Fermi level is in the middle of HSE06's gap, and each method has its own lowest charge there. The elements have r²SCAN's structures and magnetic orders in each method, but for weak moments and moves worth under 0.05 eV, and any change that r²SCAN found in a larger supercell is added in each. Unless it's noted otherwise, the r²SCAN and rev-vdW-DF2 values are VASP's, shifted by our DFT code's difference from it on single points in r²SCAN. The HSE06 value comes from the same code and supercells as its levels, with no dispersion forces. The rev-vdW-DF2 value comes from single points in VASP on r²SCAN's structures and spins, at each charge within 0.5 eV of the lowest in r²SCAN. HSE06's and rev-vdW-DF2's formation energies haven't been checked against measurements. HSE06's value rests on elemental Ir, and a hybrid is poorly suited to a metal with partly filled d bands.", "r²SCAN+rVV10": {"program": "VASP, shifted towards our DFT code", "charge": 0, "energy_eV": 3.43}, "HSE06": {"program": "our DFT code", "charge": 0, "energy_eV": 2.98, "by_charge_with_fermi_level_at_valence_band_top_eV": {"+2": 2.19, "+1": 2.33, "0": 2.98, "−1": 5.03}}, "rev-vdW-DF2": {"program": "VASP, shifted towards our DFT code", "charge": 0, "energy_eV": 3.49}, "agreement": {"on_the_sign": "they agree", "spread_eV": 0.51, "spread_as_percent_of_the_mean_size": 15}}, "explaining_quantities": {"about": "These are for the first supercell, and the charges that came out stable, except those whose energy is only an estimate. Each functional relaxes from the last one's structure, and stops once it's predicted to gain under 8 meV more (16 in r²SCAN, after its first step), so distances may be a few hundredths of an Å off its own minimum, or still the last one's. One k-point can split bonds that should be equal, by as much as 6% for a soft centre in a narrow gap, and so a splitting of that size doesn't show a real distortion. A guest's move off its site may be false too. Orbitals are Kohn–Sham ones at the supercell's one k-point, which misses the band edges, and count from that functional's own valence-band top with no correction for the cell's charge, so they aren't transition levels. The nearest atoms needn't all be bonded.", "host_band_edges_on_r²SCAN+rVV10's_structure_with_the_mean_potentials_aligned": {"r²SCAN+rVV10": {"valence_band_top_eV": 0.0, "conduction_band_bottom_eV": 2.4}, "HSE06": {"valence_band_top_eV": -0.29, "conduction_band_bottom_eV": 2.46}}, "host_static_permittivity_in_r²SCAN_principal_values": [7.9, 7.9, 7.9], "r²SCAN+rVV10": {"moments_and_shares": "within VASP's atomic spheres", "nearest_atoms_of_the_replaced_atom_Å": {"Te": [2.83, 2.83, 2.83, 2.83]}, "by_charge": {"+2": {"no_atom_moved_in_this_functional": true, "nearest_atoms_Å": {"Te": [2.56, 2.56, 2.57, 2.58]}, "guest_off_its_site_Å": 0.09, "largest_move_of_a_host_atom_Å": 0.34, "the_cell's_moment_μB": 1, "moment_on_the_guest_μB": 0.47, "highest_filled_orbital": {"eV": 0.02, "percent_on_the_guest": 44}, "lowest_empty_orbital": {"eV": 0.5, "percent_on_the_guest": 52}}, "+1": {"no_atom_moved_in_this_functional": true, "nearest_atoms_Å": {"Te": [2.6, 2.6, 2.6, 2.6]}, "guest_off_its_site_Å": 0.03, "largest_move_of_a_host_atom_Å": 0.31, "the_cell's_moment_μB": 2, "moment_on_the_guest_μB": 1.05, "highest_filled_orbital": {"eV": 0.29, "percent_on_the_guest": 47}, "lowest_empty_orbital": {"eV": 0.84, "percent_on_the_guest": 53}}, "0": {"nearest_atoms_Å": {"Te": [2.67, 2.67, 2.67, 2.67]}, "guest_off_its_site_Å": 0.01, "largest_move_of_a_host_atom_Å": 0.17, "the_cell's_moment_μB": 3, "moment_on_the_guest_μB": 1.69, "highest_filled_orbital": {"eV": 0.58, "percent_on_the_guest": 51}, "lowest_empty_orbital": {"eV": 1.7, "percent_on_the_guest": 74}}, "-1": {"nearest_atoms_Å": {"Te": [2.64, 2.64, 2.7, 2.7]}, "guest_off_its_site_Å": 0.31, "largest_move_of_a_host_atom_Å": 0.32, "the_cell's_moment_μB": 2, "moment_on_the_guest_μB": 1.23, "highest_filled_orbital": {"eV": 1.59, "percent_on_the_guest": 75}, "lowest_empty_orbital": {"eV": 2.49, "percent_on_the_guest": 77}}}}, "HSE06": {"moments_and_shares": "Hirshfeld's and Voronoi's, in our DFT code", "nearest_atoms_of_the_replaced_atom_Å": {"Te": [2.83, 2.83, 2.83, 2.83]}, "by_charge": {"+2": {"nearest_atoms_Å": {"Te": [2.55, 2.55, 2.57, 2.57]}, "guest_off_its_site_Å": 0.1, "largest_move_of_a_host_atom_Å": 0.35, "the_cell's_moment_μB": 1, "moment_on_the_guest_μB": 0.5, "highest_filled_orbital": {"eV": -0.08, "percent_on_the_guest": 23}, "lowest_empty_orbital": {"eV": 0.95, "percent_on_the_guest": 37}}, "+1": {"no_atom_moved_in_this_functional": true, "nearest_atoms_Å": {"Te": [2.6, 2.6, 2.6, 2.6]}, "guest_off_its_site_Å": 0.03, "largest_move_of_a_host_atom_Å": 0.31, "the_cell's_moment_μB": 2, "moment_on_the_guest_μB": 1.15, "highest_filled_orbital": {"eV": 0.17, "percent_on_the_guest": 27}, "lowest_empty_orbital": {"eV": 1.27, "percent_on_the_guest": 37}}, "0": {"no_atom_moved_in_this_functional": true, "nearest_atoms_Å": {"Te": [2.67, 2.67, 2.67, 2.67]}, "guest_off_its_site_Å": 0.01, "largest_move_of_a_host_atom_Å": 0.17, "the_cell's_moment_μB": 3, "moment_on_the_guest_μB": 1.87, "highest_filled_orbital": {"eV": 0.45, "percent_on_the_guest": 30}, "lowest_empty_orbital": {"eV": 2.27, "percent_on_the_guest": 54}}, "-1": {"no_atom_moved_in_this_functional": true, "nearest_atoms_Å": {"Te": [2.64, 2.64, 2.7, 2.7]}, "guest_off_its_site_Å": 0.31, "largest_move_of_a_host_atom_Å": 0.32, "the_cell's_moment_μB": 2, "moment_on_the_guest_μB": 1.37, "highest_filled_orbital": {"eV": 1.43, "percent_on_the_guest": 52}, "lowest_empty_orbital": {"eV": 3.15, "percent_on_the_guest": 52}}}}, "DD-RSH-CAM": {"moments_and_shares": "Hirshfeld's and Voronoi's, in our DFT code", "nearest_atoms_of_the_replaced_atom_Å": {"Te": [2.84, 2.84, 2.84, 2.84]}, "by_charge": {"+2": {"nearest_atoms_Å": {"Te": [2.53, 2.54, 2.55, 2.56]}, "guest_off_its_site_Å": 0.1, "largest_move_of_a_host_atom_Å": 0.37, "the_cell's_moment_μB": 1, "moment_on_the_guest_μB": 0.57, "highest_filled_orbital": {"eV": -0.18, "percent_on_the_guest": 18}, "lowest_empty_orbital": {"eV": 1.45, "percent_on_the_guest": 35}}, "+1": {"no_atom_moved_in_this_functional": true, "nearest_atoms_Å": {"Te": [2.6, 2.6, 2.6, 2.61]}, "guest_off_its_site_Å": 0.03, "largest_move_of_a_host_atom_Å": 0.31, "the_cell's_moment_μB": 2, "moment_on_the_guest_μB": 1.32, "highest_filled_orbital": {"eV": 0.02, "percent_on_the_guest": 20}, "lowest_empty_orbital": {"eV": 1.63, "percent_on_the_guest": 34}}, "0": {"no_atom_moved_in_this_functional": true, "nearest_atoms_Å": {"Te": [2.68, 2.68, 2.68, 2.68]}, "guest_off_its_site_Å": 0.01, "largest_move_of_a_host_atom_Å": 0.17, "the_cell's_moment_μB": 3, "moment_on_the_guest_μB": 2.03, "highest_filled_orbital": {"eV": 0.26, "percent_on_the_guest": 22}, "lowest_empty_orbital": {"eV": 3.06, "percent_on_the_guest": 54}}, "-1": {"nearest_atoms_Å": {"Te": [2.66, 2.66, 2.73, 2.73]}, "guest_off_its_site_Å": 0.3, "largest_move_of_a_host_atom_Å": 0.29, "the_cell's_moment_μB": 2, "moment_on_the_guest_μB": 1.52, "highest_filled_orbital": {"eV": 1.3, "percent_on_the_guest": 49}, "lowest_empty_orbital": {"eV": 4.04, "percent_on_the_guest": 47}}}}}, "structure": {"host": {"relaxed_in": "r²SCAN+rVV10", "relaxed_by": "our DFT code", "cell": {"a": 6.458}, "sites": [["Mg", "3c", 0, 0.5, 0.5], ["Cd", "1a", 0, 0, 0], ["Te", "4e", 0.2529, 0.2529, 0.2529]], "starting_structure": "an ordered model of a disordered alloy, made by putting other elements into a structure from the Materials Project or the Crystallography Open Database and relaxing it with the learned potential PET-OMat"}, "defect_in_r²SCAN+rVV10": {"supercell_vectors_Å": [[6.458, -6.458, 6.458], [6.458, -6.458, -6.458], [6.458, 12.917, 0.0]], "the_16_nearest_atoms_from_the_guest_by_charge_Å": {"+2": [["Te", 1.49, 1.42, 1.51], ["Te", -1.51, -1.41, 1.51], ["Te", -1.62, 1.54, -1.27], ["Te", 1.62, -1.53, -1.28], ["Mg", -0.08, -3.18, -3.04], ["Mg", 0.07, 3.18, -3.04], ["Mg", -3.25, -0.07, -3.08], ["Mg", 3.26, 0.08, -3.08], ["Mg", 0.04, -3.21, 3.26], ["Mg", -0.05, 3.21, 3.26], ["Mg", -3.28, -3.24, 0.0], ["Mg", 3.28, 3.25, 0.0], ["Mg", 3.27, -0.08, 3.29], ["Mg", -3.27, 0.1, 3.29], ["Mg", 3.35, -3.32, 0.2], ["Mg", -3.34, 3.33, 0.2]], "+1": [["Te", 1.57, 1.56, 1.35], ["Te", -1.58, -1.56, 1.35], ["Te", -1.56, 1.56, -1.37], ["Te", 1.56, -1.56, -1.38], ["Mg", 0.01, -3.21, 3.1], ["Mg", -0.02, 3.21, 3.11], ["Mg", 3.21, -0.05, 3.1], ["Mg", -3.21, 0.05, 3.11], ["Mg", 0.04, 3.17, -3.15], ["Mg", -0.05, -3.18, -3.15], ["Mg", 3.2, 0.03, -3.14], ["Mg", -3.2, -0.03, -3.14], ["Mg", 3.31, 3.29, -0.11], ["Mg", -3.31, -3.29, -0.11], ["Mg", -3.31, 3.31, 0.04], ["Mg", 3.31, -3.31, 0.03]], "0": [["Te", 1.55, 1.54, 1.54], ["Te", -1.55, -1.54, 1.54], ["Te", 1.55, -1.54, -1.54], ["Te", -1.54, 1.54, -1.54], ["Mg", -0.01, 3.2, 3.19], ["Mg", 0.01, 3.19, -3.2], ["Mg", 0.01, -3.2, 3.19], ["Mg", -0.01, -3.19, -3.2], ["Mg", -3.2, 0.02, 3.19], ["Mg", 3.2, -0.02, 3.19], ["Mg", 3.2, 0.01, -3.2], ["Mg", -3.2, 0.0, -3.2], ["Mg", -3.21, -3.2, -0.01], ["Mg", 3.21, 3.2, -0.01], ["Mg", 3.21, -3.21, 0.01], ["Mg", -3.2, 3.21, 0.01]], "-1": [["Te", 1.67, -1.66, -1.19], ["Te", -1.68, 1.67, -1.17], ["Te", -1.47, -1.45, 1.74], ["Te", 1.45, 1.47, 1.74], ["Mg", 0.02, -3.17, -2.82], ["Mg", 3.18, -0.01, -2.82], ["Mg", -0.04, 3.19, -2.82], ["Mg", -3.2, 0.04, -2.82], ["Mg", 3.15, 3.17, 0.36], ["Mg", -3.17, -3.15, 0.36], ["Mg", 3.13, 0.03, 3.43], ["Mg", -0.04, -3.13, 3.43], ["Mg", 3.28, -3.28, 0.35], ["Mg", -3.15, 0.0, 3.43], ["Mg", 0.01, 3.16, 3.43], ["Mg", -3.29, 3.3, 0.35]]}}}, "notes": {"on all the methods": ["Charges from +3 to −3 were calculated, in a supercell of 48 atoms whose images lie 11.2 Å apart. There, at one mean-value k-point, away from Γ, VASP relaxed 97 defect structures with PBEsol, and then, with r²SCAN+rVV10, the best at each charge that the defect held. A relaxation stops, often at its first step in the second functional, once it is predicted to gain under 4 meV more in the first or 8 meV in the second (16 after its first step), and that gain is counted. One that runs out of steps may have up to 50 meV left. The size correction (after Kumagai and Oba) uses a static permittivity of 7.9. Of the structures in PBEsol, 60 began from random distortions, at charges of +3, +2, +1, 0, −1, −2 and −3. Where PBEsol left other forms near the best there, the lowest few were relaxed in r²SCAN+rVV10 too. Last, six in PBEsol began from the best structure of a nearby charge. That stage found no clearly lower state that is counted. Since the first supercell's size can decide between close structures, one more of them, at a charge of −2, was relaxed in r²SCAN+rVV10 in a larger one too. No clearly lower state came of that.", "Only the nearest neighbours are listed, so longer bonds may be left out.", "Every value leaves out spin–orbit coupling, which in r²SCAN+rVV10 narrows the host's gap by 0.26 eV (11%). It is strong in the 5d shell of Ir, so any level or spin that involves that shell is less sure.", "The host was relaxed with its symmetry kept. On a coarser k-mesh that both codes took, VASP's gap with the supercell's PAW files differs from our DFT code's in HSE06 by −0.081 eV (−3.0%), and in DD-RSH-CAM by −0.085 eV (−2.5%). The conduction-band bottom is set by our DFT code's gap, so depths below it from VASP's cells would change by as much against VASP's own.", "DD-RSH-CAM's share of exact exchange comes from the electronic permittivity in r²SCAN, and wasn't made self-consistent. Fitted to the screening in the random-phase approximation on r²SCAN's bands, its inverse range is 1.11 Å⁻¹.", "The search can still miss a lower structure. In 91 settled defects of a random sample, twelve further random starting structures at each charge that they held lowered the least energy at some Fermi level by over 0.1 eV in 11, in r²SCAN's first supercell. The median of those falls was 0.4 eV (17% of the gap), and the largest 1.9 eV. Counting unstable charges too, 27 of 424 states fell by over 0.1 eV. This record's values include no such further random structures.", "To scale any error here, 0.1 eV is 3.6% of this crystal's gap in HSE06. The tests and other runs of ours that the methods' notes cite mostly used earlier builds of the programs."], "on r²SCAN+rVV10": ["Aligned by the mean electrostatic potential, HSE06's valence-band top lies 0.29 eV below r²SCAN+rVV10's, and its conduction-band bottom 0.06 eV above r²SCAN+rVV10's, whose gap is 2.40 eV with the supercell's settings. Unless it is said below, a deep level stays put while those edges move, so its depth changes by that edge's shift.", "With r²SCAN+rVV10, VASP also relaxed the states that are stable or nearly so in a larger supercell, of 96 atoms whose images lie 15.8 Å apart, and corrected them likewise. That changed their energies by −0.07 eV at +2, −0.01 eV at +1, −0.02 eV at 0, −0.02 eV at −1 and +0.10 eV at −2. The results include those changes, while the structures and the relaxation that follows a capture are the first cell's. Any other charge takes the change of the nearest one that was repeated. Counting from the valence-band top, the first cell alone gave (+2/+1) at 0.22 eV; (+1/0) at 0.81 eV; (0/−1) at 2.12 eV; (−1/−2) at 2.70 eV.", "At a charge of +1, with two unpaired electrons and 75% of the atoms' spin on one Ir, it has 4 Te at 2.60 Å, where Cd had 4 Te at 2.83 Å. At a charge of 0, with three unpaired electrons and 78% of the atoms' spin on one Ir, it has 4 Te at 2.67 Å, where Cd had 4 Te at 2.83 Å. At a charge of +2, with one unpaired electron and 69% of the atoms' spin on one Ir, it has 4 Te at 2.57 Å, where Cd had 4 Te at 2.83 Å. At a charge of −1, with two unpaired electrons and 85% of the atoms' spin on one Ir, it has 4 Te at 2.64 to 2.70 Å, where Cd had 4 Te at 2.83 Å, and lies 0.3 Å off the site.", "At a charge of −3 it or the atoms near it can rearrange, but the best such structure that was found misses being stable by 0.39 eV where it comes nearest: it has 3 Te at 2.65 to 2.71 Å and 3 Mg at 2.66 to 2.70 Å, where Cd had 4 Te at 2.83 Å (of which 1 Te is now 4.10 Å away), and lies 1.4 Å off the site, and 3 Mg atoms have moved 0.8 to 0.9 Å towards the defect's site.", "These energies put the crystal 1 meV per atom above its competing phases of other formulas, which is within the functional's error, so it is taken as level with them, which narrows the chemical potentials' range or fixes them.", "Of that relaxation, 0.09 eV is the correction for the cell's size, mostly for the ions' polarisation beyond it. The motion and its forces are only those within the cell. By the forces that set off that motion, the phonons' mean energy is 21 meV, and so the Huang–Rhys factor is 18. That makes the band 0.21 eV wide at half its height in the cold, and 0.34 eV at 300 K. The two states' parabolas cross 1.6 eV up, which is the classical barrier to capture without light. Any error in HSE06's gap passes into these energies. Stiff modes rule the phonons' mean energy, so the Huang–Rhys factor is a lower bound. This isn't the light of a transition within Ir's own d or f shells, which wasn't calculated. In our tests of an earlier version of this method in GaN, emission peaks were 0.15 to 0.9 eV too low, or 4 to 26% of its gap.", "Where Ir has a partly filled d or f shell, its levels are less sure, since r²SCAN misplaces such a shell. That near the valence-band top, and at so high a charge, (+2/+1) may not lie in the gap at all, given the error of the correction for the cell's size.", "At a charge of +3, where it isn't stable, the last carriers may be the band's own, which only so small a cell holds near the defect. The size correction reaches 1.8 eV in the first supercell, so the energy at a charge of +3 and −3 is less sure. The level (+2/+1) lies inside r²SCAN's own valence band, and would leave the gap if it moved with that edge to HSE06's. HSE06 often makes so wide a gap too narrow, by a few tenths of an eV or, in the widest, by over 2 eV, so levels may lie further from one edge or both than is given, and one just inside the true gap may be missed. The edges' error also passes into the formation energies of charged states, and of those with a shallow or localised carrier.", "The chemical potentials rest on energies at 0 K in r²SCAN+rVV10, by our DFT code, of the elements, the host and any competing phases, each relaxed within its symmetry and searched for lower magnetic states in small cells. Those phases were picked from lists of known and predicted crystals by earlier calculations and learned potentials' estimates, so one may have been missed. Unmeasured cells that seem to be only the host with a little of the guest weren't counted."], "on HSE06": ["Our DFT code then relaxed the perfect cell and eight of the defect's structures in HSE06, on the same lattice but without dispersion forces. The perfect cell's atoms hardly moved. The valence-band top and the gap of 2.75 eV are HSE06's by our DFT code for the crystal's own cell, whose atoms were relaxed likewise, but on a k-mesh and with its symmetry kept. That hardly changed the gap.", "At each structure's end our DFT code searched for a lower electronic state, with the net spin free. The atoms were held in that search, so it can miss a state that is lower only once they have moved. For the states that count it found none more than 0.03 eV lower.", "With r²SCAN+rVV10, VASP also relaxed the states that are stable or nearly so in a larger supercell, of 96 atoms whose images lie 15.8 Å apart, and corrected them likewise. That changed their energies by −0.07 eV at +2, −0.01 eV at +1, −0.02 eV at 0, −0.02 eV at −1 and +0.10 eV at −2. HSE06 wasn't run in that cell, and its energies at those charges are given the same changes. Any other charge takes the change of the nearest one that was repeated.", "As the Fermi level rises through the gap, the defect's charge goes from +2 to +1, then 0, then −1. (+2/+1) lies 0.13 eV above the valence-band top and 2.62 eV below the conduction-band bottom. (+1/0) lies 0.65 eV above the valence-band top and 2.10 eV below the conduction-band bottom. (0/−1) lies 2.05 eV above the valence-band top and 0.70 eV below the conduction-band bottom.", "Counting from the valence-band top, the study from r²SCAN+rVV10's energies, in the same gap, has (+2/+1) at 0.28 eV; (+1/0) at 0.80 eV; (0/−1) at 2.12 eV.", "At a charge of +1, with two unpaired electrons and 57% of the atoms' spin on one Ir, it has 4 Te at 2.60 Å, where Cd had 4 Te at 2.83 Å. At a charge of +2, with one unpaired electron and 50% of the atoms' spin on one Ir, it has 4 Te at 2.56 Å, where Cd had 4 Te at 2.83 Å. At a charge of 0, with three unpaired electrons and 62% of the atoms' spin on one Ir, it has 4 Te at 2.67 Å, where Cd had 4 Te at 2.83 Å. At a charge of −1, with two unpaired electrons and 68% of the atoms' spin on one Ir, it has 4 Te at 2.64 to 2.70 Å, where Cd had 4 Te at 2.83 Å, and lies 0.3 Å off the site.", "At a charge of −3 it can rearrange, but the best such structure that was found misses being stable by 0.54 eV where it comes nearest: it has 3 Te at 2.65 to 2.71 Å and 3 Mg at 2.66 to 2.70 Å, where Cd had 4 Te at 2.83 Å (of which 1 Te is now 4.10 Å away), and lies 1.4 Å off the site, and 3 Mg atoms have moved 0.8 to 0.9 Å towards the defect's site.", "The defect's own relaxation in HSE06 gained 0.02 eV at +3, 0.01 eV at +2, 0.00 eV at +1, 0.00 eV at 0, 0.00 eV at −1, 0.01 eV at −2 and 0.00 eV at −3.", "At a charge of −1 the defect can capture a hole from the valence-band top, which frees 2.05 eV. The atoms then move, by 6.2 amu^½ Å in mass-weighted distance, and give 0.35 eV to phonons, so the emission peaks at 1.70 eV. Of that relaxation, 0.10 eV is the correction for the cell's size, mostly for the ions' polarisation beyond it. The motion and its forces are only those within the cell. By the forces that set off that motion, the phonons' mean energy is 18 meV, and so the Huang–Rhys factor is 19. That makes the band 0.19 eV wide at half its height in the cold, and 0.32 eV at 300 K. The two states' parabolas cross 2.0 eV up, which is the classical barrier to capture without light. Any error in HSE06's gap passes into these energies. Stiff modes rule the phonons' mean energy, so the Huang–Rhys factor is a lower bound. This isn't the light of a transition within Ir's own d or f shells, which wasn't calculated. This hybrid's light, as it's calculated here, wasn't checked against measurement.", "Where Ir has a partly filled d or f shell, its levels are less sure, since its starting structures and spins come from semilocal functionals, and a hybrid too can misplace such a shell. That near the valence-band top, and at so high a charge, (+2/+1) may not lie in the gap at all, given the error of the correction for the cell's size.", "HSE06 often makes so wide a gap too narrow, by a few tenths of an eV or, in the widest, by over 2 eV, so levels may lie further from one edge or both than is given, and one just inside the true gap may be missed."], "on DD-RSH-CAM": ["Our DFT code then relaxed the perfect cell and eight of the defect's structures in DD-RSH-CAM, on the same lattice but without dispersion forces. The perfect cell's atoms moved by up to 0.01 Å, which gained 0.00 eV, and the defect's structures were given the same moves beforehand. The valence-band top and the gap of 3.36 eV are DD-RSH-CAM's by our DFT code for the crystal's own cell, whose atoms were relaxed likewise, but on a k-mesh and with its symmetry kept. That narrowed the gap by 0.01 eV. DD-RSH-CAM's share of exact exchange falls from 100% at short range to 18% at long range, which is the inverse of the crystal's electronic permittivity, and is half way between at 0.4 Å.", "At each structure's end our DFT code searched for a lower electronic state, with the net spin free. The atoms were held in that search, so it can miss a state that is lower only once they have moved. For the states that count it found none more than 0.03 eV lower.", "With r²SCAN+rVV10, VASP also relaxed the states that are stable or nearly so in a larger supercell, of 96 atoms whose images lie 15.8 Å apart, and corrected them likewise. That changed their energies by −0.07 eV at +2, −0.01 eV at +1, −0.02 eV at 0, −0.02 eV at −1 and +0.10 eV at −2. DD-RSH-CAM wasn't run in that cell, and its energies at those charges are given the same changes. Any other charge takes the change of the nearest one that was repeated.", "As the Fermi level rises through the gap, the defect's charge goes from +2 to +1, then 0, then −1. (+2/+1) lies 0.25 eV above the valence-band top and 3.11 eV below the conduction-band bottom. (+1/0) lies 0.69 eV above the valence-band top and 2.67 eV below the conduction-band bottom. (0/−1) lies 2.38 eV above the valence-band top and 0.97 eV below the conduction-band bottom.", "Counting from the valence-band top, the study from r²SCAN+rVV10's energies, in HSE06's gap of 2.8 eV, has (+2/+1) at 0.28 eV; (+1/0) at 0.80 eV; (0/−1) at 2.12 eV.", "At a charge of +1, with two unpaired electrons and 66% of the atoms' spin on one Ir, it has 4 Te at 2.61 Å, where Cd had 4 Te at 2.84 Å. At a charge of +2, with one unpaired electron and 57% of the atoms' spin on one Ir, it has 4 Te at 2.54 Å, where Cd had 4 Te at 2.84 Å. At a charge of 0, with three unpaired electrons and 68% of the atoms' spin on one Ir, it has 4 Te at 2.68 Å, where Cd had 4 Te at 2.84 Å. At a charge of −1, with two unpaired electrons and 76% of the atoms' spin on one Ir, it has 4 Te at 2.66 to 2.73 Å, where Cd had 4 Te at 2.84 Å, and lies 0.3 Å off the site.", "At a charge of −3 it can rearrange, but the best such structure that was found misses being stable by 0.46 eV where it comes nearest: it has 3 Te at 2.64 to 2.69 Å and 3 Mg at 2.65 to 2.69 Å, where Cd had 4 Te at 2.84 Å (of which 1 Te is now 4.12 Å away), and lies 1.4 Å off the site, and 3 Mg atoms have moved 0.8 to 0.9 Å towards the defect's site.", "The defect's own relaxation in DD-RSH-CAM gained 0.05 eV at +3, 0.02 eV at +2, 0.00 eV at +1, 0.00 eV at 0, 0.01 eV at −1, 0.02 eV at −2 and 0.01 eV at −3.", "At a charge of −1 the defect can capture a hole from the valence-band top, which frees 2.38 eV. The atoms then move, by 5.8 amu^½ Å in mass-weighted distance, and give 0.35 eV to phonons, so the emission peaks at 2.03 eV. Of that relaxation, 0.10 eV is the correction for the cell's size, mostly for the ions' polarisation beyond it. The motion and its forces are only those within the cell. By the forces that set off that motion, the phonons' mean energy is 20 meV, and so the Huang–Rhys factor is 18. That makes the band 0.20 eV wide at half its height in the cold, and 0.33 eV at 300 K. The two states' parabolas cross 2.9 eV up, which is the classical barrier to capture without light. Any error in DD-RSH-CAM's gap passes into these energies. Stiff modes rule the phonons' mean energy, so the Huang–Rhys factor is a lower bound. This isn't the light of a transition within Ir's own d or f shells, which wasn't calculated. This hybrid's light, as it's calculated here, wasn't checked against measurement.", "Where Ir has a partly filled d or f shell, its levels are less sure, since its starting structures and spins come from semilocal functionals, and a hybrid too can misplace such a shell. That near the valence-band top, and at so high a charge, (+2/+1) may not lie in the gap at all, given the error of the correction for the cell's size."]}, "run_times": ["HSE06 single point, with a search for lower states, in our DFT code, 2 runs (48 atoms): 219 to 635 s each on 8 vCPUs (AMD EPYC, Intel Xeon).", "HSE06 relaxation, with a search for lower states, in our DFT code, 9 runs (48 atoms): 130 to 1,227 s each on 8 vCPUs (AMD EPYC, Intel Xeon).", "HSE06 band edges of the host in our DFT code, 2 runs (8 atoms): 9 to 11 s each on 16 vCPUs (AMD EPYC).", "HSE06 relaxation of the host's own cell in our DFT code (8 atoms): 12 s on 8 vCPUs (Intel Xeon).", "DD-RSH-CAM single point, with a search for lower states, in our DFT code, 2 runs (48 atoms): 329 to 607 s each on 8 vCPUs (AMD EPYC, Intel Xeon).", "DD-RSH-CAM relaxation, with a search for lower states, in our DFT code, 9 runs (48 atoms): 253 to 4,104 s each on 8 vCPUs (AMD EPYC, Intel Xeon).", "DD-RSH-CAM band edges of the host in our DFT code, 2 runs (8 atoms): 10 to 13 s each on 16 vCPUs (AMD EPYC).", "DD-RSH-CAM relaxation of the host's own cell in our DFT code (8 atoms): 51 s on 8 vCPUs (Intel Xeon).", "HSE06 single point of a reference in our DFT code, 2 runs (1 to 2 atoms): 16 to 24 s each on 8 vCPUs (AMD EPYC).", "r²SCAN+rVV10 single point, with a search for lower states, in our DFT code, 5 runs (48 atoms): 95 to 388 s each on 8 vCPUs (Intel Xeon).", "r²SCAN+rVV10 single point of a reference in our DFT code, 2 runs (1 to 2 atoms): 5 to 10 s each on 8 vCPUs (AMD EPYC, Intel Xeon)."]}